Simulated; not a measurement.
{"fragment": "CH2C", "formula": "C2H2", "face": "C54-TiSi₂(111)", "about": "Part of a network of reactions for the thermal atomic layer deposition of TiSi2 on itself. The slab was cut from the crystal at rev-vdW-DF2's lattice (a = 4.805, b = 8.267, c = 8.541 Å), and is 6.9 Å thick, with its lowest 42% of atoms held and Si outermost. In rev-vdW-DF2 it had the lowest surface energy of 26 endings of 9 low-index faces that aren't polar, each in its smallest cell, at chemical potentials midway between those of the film's equilibria with its two neighbouring solids. In rev-vdW-DF2's tests of this slab with Cl, CO and an adatom, a finer k-mesh than the energies' moved an energy of adsorption by up to 0.01 eV (1.1%), a wider cell (where the site was the same) by 0.006 eV (0.5%), and more held layers by 0.04 eV (3.5%), where the percentages are of those energies' mean size. The film is taken to be this form of the crystal, though it may grow in another, or be amorphous.", "method": "Plane-wave PAW DFT. rev-vdW-DF2 made the structures and vibrations, from starts that learned potentials proposed, and r²SCAN+rVV10, optB88-vdW and RPBE are single points on those structures. optB88-vdW is close kin to rev-vdW-DF2, so their agreement shows little, and RPBE has no dispersion, so it binds large fragments too weakly. A star marks what is adsorbed. Each fragment is alone in its cell on a clean face, where a film that grows is crowded and rough. Energies are electronic, with no zero-point energy unless they say so. The slab is Ti24Si48, with its lowest 30 atoms held, in a cell of 1.36 nm² by 22.5 Å, with a dipole correction. Its k-mesh is 2×2 shifted for structures and 3×3 for energies, which are extrapolated from a Gaussian smearing of 0.2 eV. Each energy had a search for lower electronic states. rev-vdW-DF2's also tested for a magnet, and the other methods have spin only where it found one. Free molecules and solids were relaxed in rev-vdW-DF2 too, in cells and meshes of their own, and each method has one cutoff for them and the slab. Atoms count as bonded within 1.22 times the sum of their covalent radii plus 0.1 Å, and hollows of different stacking aren't told apart. Wavenumbers are with the slab held still, so by the reduced mass the stretch of a bond to one of its atoms is too low, by up to about half where that atom is much the lighter.", "search": "The learned potential PET-MAD relaxed 40 starts, which were made by docking it at random sites. It then tried 16 changes to the lowest. Another learned potential relaxed 96 more starts. DFT relaxed 3 of the proposed structures.", "known_errors": ["Against 9 binding energies of H, O and small molecules on Ru, Rh and Ir, derived from measurements, the mean absolute error was 0.33 eV (29% of the mean size) in rev-vdW-DF2, 0.49 (43%) in r²SCAN+rVV10, 0.33 (29%) in optB88-vdW and 0.29 (25%) in RPBE. In rev-vdW-DF2, all of them were too strong. RPBE's error is mostly that of NH₃ and two alkanes, which it binds too weakly or not at all. In rev-vdW-DF2, 7 differences between them of over 0.2 eV (0.61 on average) were 25% off, and 100% had the right sign. So rev-vdW-DF2 missed our pass mark (0.2 eV and 25%, with differences under 50% off and 85% right in sign). Trends between faces are barely tested. No measured case had a halogen, a precursor or a large ligand, or was on Mo or a compound.", "A random 75 early fragments were searched again, about three times as hard and from another seed. In rev-vdW-DF2 that found a state over 0.1 eV lower (3% of a mean formation energy) in 6 of them, by at most 0.8 eV. The larger ones among them had had about 50 to 65 starts on PET-MAD, where later ones have 112."], "formation_energy_eV": {"reaction": "2 CH4(g) → CH2C* + 3 H2(g)", "rev-vdW-DF2": 2.33, "r²SCAN+rVV10": 2.65, "optB88-vdW": 2.32, "RPBE": 3.02, "range": "0.70 eV, 27% of their mean size (0.33 eV without RPBE)", "signs": "agree"}, "in_rev-vdW-DF2": {"bonded": "C to 2 Si and 1 Ti; C to 1 Ti", "bonds_to_the_slab_Å": {"C1–Si(s)": [1.85, 1.88], "C1–Ti(s)": [2.25], "C2–Ti(s)": [2.53]}, "own_bonds_Å": {"C1–C2": 1.39, "C2–H3": 1.09, "C2–H4": 1.09}, "bader_charge_e": -1.65, "bader_charges_e": {"C1": -1.58, "C2": -0.14, "H3": 0.04, "H4": 0.03}, "work_function_eV": {"clean": 4.68, "with_it": 4.53}, "d_band_centre_of_the_bonded_atoms_when_clean_eV": 1.13, "largest_move_of_a_slab_atom_Å": 0.38, "wavenumbers_cm-1": "187 198 396 478 553 683 866 1040 1298 1445 3001 3079", "poses_and_their_eV_above_it_on_the_structures_mesh": [["C to 2 Si and 1 Ti; C to 1 Ti", 0.0], ["C to 2 Si and 2 Ti; C to 1 Si", 0.16], ["C to 3 Si and 2 Ti; C to 1 Si", 0.44]], "structure_Å": "C1 0.00 0.00 0.73; C2 -0.35 -1.09 1.52; H3 0.40 -1.63 2.11; H4 -1.39 -1.21 1.85; Ti(s) 0.06 -1.50 -0.94; Si(s) -1.07 0.84 -0.56; Si(s) 1.64 0.59 0.12"}, "run_times": ["a search for a fragment's poses with the learned potential PET-MAD (76 atoms): 107 s on 16 vCPUs (AMD EPYC).", "relaxations with a learned potential, and not DFT (76 atoms): 9 s on one shared H100.", "rev-vdW-DF2 relaxation of a slab, 4 runs (72 to 76 atoms): 25 to 142 s each on 16 vCPUs (AMD EPYC).", "rev-vdW-DF2 single point on a slab, with a search for lower electronic states, 3 runs (72 to 76 atoms): 15 to 273 s each on 16 vCPUs (AMD EPYC).", "r²SCAN+rVV10 single point on a slab, with a search for lower electronic states, 2 runs (72 to 76 atoms): 68 to 116 s each on 16 vCPUs (AMD EPYC).", "optB88-vdW single point on a slab, with a search for lower electronic states, 2 runs (72 to 76 atoms): 23 to 51 s each on 16 vCPUs (AMD EPYC).", "RPBE single point on a slab, with a search for lower electronic states, 2 runs (72 to 76 atoms): 31 to 53 s each on 16 vCPUs (AMD EPYC).", "rev-vdW-DF2 force constants of an adsorbate by finite differences in the DFT code (76 atoms): 377 s on 16 vCPUs (AMD EPYC)."]}